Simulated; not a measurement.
{"formula": "Al2O3", "space_group": "Pbcn", "property": "band gap under pressure", "method": {"name": "r²SCAN, from cells of slightly less and more volume with the shape and atoms relaxed, at 0 K", "program": "dft", "known_error": "In our tests of r²SCAN on nine mostly stiff crystals without moments, the gap's dE/d ln V was on average 1.0 eV from the measured one and its dE/dP 7 meV per GPa, though a soft crystal's error per GPa can be many times that."}, "notes": ["The remaining notes are on the crystal's structure and ground state.", "The gap in r²SCAN is typically 20 to 30% too narrow, by our tests."], "structure": {"cell": {"a": 7.018, "b": 4.798, "c": 4.939}, "sites": [["Al", "8d", 0.1093, 0.2479, 0.031], ["O", "4c", 0, 0.9501, 0.25], ["O", "8d", 0.1541, 0.393, 0.3981]], "relaxed_in": "r²SCAN", "starting_structure": "a calculated one from the Materials Project"}, "values": {"gap_slope_with_pressure_meV_per_GPa": 46.8, "gap_slope_with_log_volume_eV": -12.0, "least_direct_gap_slope_with_log_volume_eV": -12.0, "hydrostatic_bulk_modulus_GPa": 256}, "measured": ["Measured on Al2O3 (phase not stated): bulk modulus 251.2 GPa (adiabatic).", "Measured on Al2O3 (trigonal, R-3c): bulk modulus 251 GPa (polycrystal, 293 K).", "Measured on Al2O3 (phase not stated): bulk modulus 250 GPa (298 K, adiabatic)."], "ground_state": {"method": "r²SCAN", "program": "dft", "energy_above_hull_meV_per_atom": 101, "band_gap_eV": 6.56, "magnetic_order": "none"}, "notes_on_the_results": {"notes": ["With 2% less and more volume (steps of 0.02 in ln V), and the shape and atoms relaxed, the pressure changes by +5.33 and −4.92 GPa, which is a bulk modulus of 256 GPa. Each 1% of volume changes a by 0.34%, b by 0.32% and c by 0.34%.", "The r²SCAN gap changes by +242 meV when squeezed and by −238 meV when stretched, so dE/d ln V is −11.99 eV and dE/dP is 46.8 meV per GPa.", "The gap stays direct, so the least direct gap has nearly the same slope.", "The remaining notes are on the crystal's structure and ground state.", "The crystal lies 101 meV per atom above another structure of this formula, a measured one (COD 2300448) in space group R-3c."]}, "run_times": {"this_property": ["r²SCAN relaxation in a fixed cell, 6 runs (20 atoms, 240 k-points): from 7 s (2 steps) to 16 s (4 steps) on 16 vCPUs (AMD EPYC), summing to 73 s.", "r²SCAN single point with band energies, 3 runs (20 atoms, 72 k-points): from 10 s (bands at 44 k-points) to 12 s (bands at 57 k-points) on 4 vCPUs (AMD EPYC), summing to 33 s.", "Together these used 22 vCPU-minutes."]}}